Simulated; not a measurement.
{"formula": "AuInS2", "space_group": "I-42m", "property": "effective masses", "method": {"name": "r²SCAN+rVV10 without spin–orbit coupling or phonons, as the bare bands' conductivity masses, averaged over each edge's carriers at 300 K", "program": "The DFT code and BoltzTraP2 26.3.1", "known_error": "In our tests against HSE06 with spin–orbit coupling, r²SCAN's mean masses were 8% off for the electrons of 12 semiconductors and 13% off for the holes of nine, which were mostly too light."}, "notes": ["A carrier's mass is the harmonic mean over directions.", "The distance to the next band is the least at one k-point, among the states within 0.1 eV of the edge.", "Spin–orbit coupling on its heavy atoms can change the masses markedly.", "Coordinates of k are in the reciprocal axes of the conventional cell.", "The remaining notes are on the crystal's structure and ground state.", "The gap in r²SCAN+rVV10 is typically 20 to 30% too narrow, by our tests.", "With spin–orbit coupling a gap in r²SCAN+rVV10 is usually too narrow, so it needn't be nearer the real one than the gap without."], "structure": {"cell": {"a": 5.583, "c": 12.923}, "sites": [["Au", "4e", 0, 0, 0.1105], ["In", "4d", 0, 0.5, 0.25], ["S", "8i", 0.2092, 0.2092, 0.3701]], "relaxed_in": "r²SCAN+rVV10", "starting_structure": "a calculated one from the Open Quantum Materials Database"}, "values": {"electron_mass_mₑ": 0.75, "electron_masses_by_direction_mₑ": {"in the ab plane": 0.77, "along c": 0.73}, "electron_density_of_states_mass_mₑ": 0.71, "effective_density_of_conduction_states_at_300_K_per_cm3": 1.5e+19, "conduction_bottom_at": "Γ", "distance_to_the_next_conduction_band_eV": 1.05, "hole_mass_mₑ": 1.0, "hole_masses_by_direction_mₑ": {"in the ab plane": 3.9, "along c": 0.41}, "hole_density_of_states_mass_mₑ": 3.2, "effective_density_of_valence_states_at_300_K_per_cm3": 1.5e+20, "valence_top_at": "near k = (0.2, 0, 1)", "distance_to_the_next_valence_band_eV": 0.44}, "ground_state": {"method": "r²SCAN+rVV10", "program": "dft", "energy_above_hull_meV_per_atom": 60, "magnetic_order": "none"}, "notes_on_the_results": {"notes": ["The remaining notes are on the crystal's structure and ground state.", "The crystal lies 60 meV per atom above another structure of this formula, one from OQMD in space group R-3m."]}, "run_times": {"this_property": ["r²SCAN+rVV10 single point with band energies, 2 runs (8 atoms, 75 k-points): 12 s (bands at 1 k-point) and 19 s (bands at 34 k-points) on 4 vCPUs (Intel Xeon).", "r²SCAN+rVV10 single point with band energies, 5 runs (8 atoms, 75 k-points): from 11 s (bands at 233 k-points) to 28 s (bands at 320 k-points) on 16 vCPUs (Intel Xeon), summing to 90 s.", "BoltzTraP2, band interpolation and Boltzmann transport (8 atoms, 4 bands, 662 irreducible k-points): 16 s on 4 vCPUs (Intel Xeon).", "Together these used 27 vCPU-minutes."]}}